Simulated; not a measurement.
{"formula": "BaRhIn", "space_group": "Pnma", "property": "plasma frequency and Fermi velocity", "method": {"name": "r²SCAN", "program": "The DFT code and BoltzTraP2 26.3.1", "known_error": "In our tests on 28 metals, its plasma frequencies missed the measured ones by 13% in the median and were mostly too high, most of all in the magnets Fe and FeSn, at 1.7 and 2.6 times the measured."}, "notes": ["BoltzTraP2 interpolated the bands from 305 irreducible k-points. The sums over the Fermi surface are at 300 K, without spin–orbit coupling. The plasma frequency is Drude's, unscreened. All electrons are taken to have one mean free path λ, which isn't calculated. Correlations that make electrons heavier are left out."], "values": {"plasma_frequency_eV": 3.29, "rms_fermi_velocity_1e5_m_per_s": 4.52, "resistivity_times_mean_free_path_1e-16_ohm_m2": 21.5, "lowest_plasma_frequency_eV": 3.03, "highest_plasma_frequency_eV": 3.71, "resistivity_times_mean_free_path_along_best_axis_1e-16_ohm_m2": 16.9, "resistivity_times_mean_free_path_along_worst_axis_1e-16_ohm_m2": 25.4}, "structure": {"cell": {"a": 7.901, "b": 4.508, "c": 8.695}, "sites": [["Ba", "4c", 0.0269, 0.25, 0.1747], ["Rh", "4c", 0.294, 0.25, 0.8728], ["In", "4c", 0.1397, 0.25, 0.5618]], "relaxed_in": "r²SCAN", "starting_structure": "a calculated one from the Alexandria database"}, "ground_state": {"method": "r²SCAN", "program": "dft", "energy_above_hull_meV_per_atom": 30, "magnetic_order": "none"}, "notes_on_the_results": {"notes": ["The plasma frequency is 3.71 eV along b, 3.10 along c and 3.03 along a, with a root mean square of 3.29. On their own k-mesh, these sums have 0.53 states per eV and atom at the Fermi level.", "The resistivity times λ is 16.9 × 10⁻¹⁶ Ω m² along b, 24.4 along c and 25.4 along a, with a harmonic mean of 21.5.", "The remaining notes are on the crystal's structure and ground state.", "The crystal lies 30 meV per atom above another structure of this formula, one from Alexandria in space group P2_1/c."]}, "run_times": {"this_property": ["r²SCAN single point with band energies, 5 runs (12 atoms, 160 k-points): from 16 s (bands at 126 k-points) to 31 s (bands at 305 k-points) on 16 vCPUs (Intel Xeon), summing to 2.0 min.", "BoltzTraP2, band interpolation and Boltzmann transport, 3 runs (12 atoms): from 2 s (6 bands, 54 irreducible k-points) to 3 s (6 bands, 305 irreducible k-points) on 4 vCPUs (AMD EPYC), summing to 8 s.", "Together these used 33 vCPU-minutes."]}}